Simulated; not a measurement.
{"formula": "LaScPt2Si2", "space_group": "P-3m1", "property": "Bader charges", "method": {"name": "r²SCAN, with Bader's analysis of the density", "program": "our DFT code", "known_error": "In our tests on over 100 crystals, our DFT code's and VASP's mean charges of an element differed by 0.01 e in the median, and by about 0.3 e at most, in perchlorates, where our DFT code's match a calculation with all the electrons."}, "notes": ["A Bader charge is not an oxidation state: in a salt it's usually smaller, and in an alloy it also counts how the atoms share the space.", "Our own script averages the atoms' charges, and gives any maximum of the density on a bond between two like atoms of a non-metal or metalloid to those atoms.", "Electrons between the atoms, as in an electride, count as an atom's unless the density has a maximum there.", "The values leave out spin–orbit coupling."], "structure": {"cell": {"a": 4.298, "c": 7.219}, "sites": [["La", "1a", 0, 0, 0], ["Sc", "1b", 0, 0, 0.5], ["Pt", "2d", "1/3", "2/3", 0.3085], ["Si", "2d", "1/3", "2/3", 0.6999]], "relaxed_in": "r²SCAN", "starting_structure": "a calculated one from the Alexandria database"}, "values": {"mean_charges_e": {"La": 1.66, "Sc": 1.64, "Pt": -1.71, "Si": 0.06}, "mean_basin_volumes_Å3": {"La": 21.9, "Sc": 9.8, "Pt": 25.3, "Si": 16.6}}, "ground_state": {"method": "r²SCAN", "program": "our DFT code", "energy_above_hull_meV_per_atom": 9, "magnetic_order": "none"}, "run_times": {"this_property": ["Our DFT code, r²SCAN single point with Bader charges (6 atoms, 972 k-points): 19 s on 4 vCPUs (AMD EPYC)."]}}